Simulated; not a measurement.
{"formula": "BaCd2AsP", "space_group": "P3m1", "property": "relaxed structure and formation energy", "method": {"name": "r²SCAN+rVV10", "program": "dft"}, "notes": ["A learned potential took the relaxation's first steps, and DFT finished it. No distortion of lower symmetry was looked for, except any that an order of spins or orbitals brings, so the crystal may be unstable against one.", "The hull is built from a list of measured and predicted phases of these elements, in the same method. Most of those were relaxed by a learned potential and then loosely by DFT, which in a few left the potential's cell as it was.", "A label such as Cd1 counts that element's sites, in the structure's order.", "The formation energy is relative to bcc Ba, hcp Cd, grey As and black P (measured enthalpies usually start from red P or else from white P, which lies higher).", "Our list of phases has no other structure of this formula, so none was compared."], "caution": "Some of these results are doubtful; see the notes after them.", "structure": {"cell": {"a": 4.461, "c": 7.623}, "sites": [["Ba", "1a", 0, 0, 0], ["Cd", "1b", "1/3", "2/3", 0.3616], ["Cd", "1c", "2/3", "1/3", 0.6206], ["As", "1b", "1/3", "2/3", 0.7316], ["P", "1c", "2/3", "1/3", 0.2614]], "relaxed_in": "r²SCAN+rVV10", "before_relaxation": {"source": "a calculated one from the Open Quantum Materials Database", "space_group": "P3m1", "cell": {"a": 4.512, "c": 7.675}, "sites": [["Ba", "1a", 0, 0, 0], ["Cd", "1b", "1/3", "2/3", 0.36], ["Cd", "1c", "2/3", "1/3", 0.6204], ["As", "1b", "1/3", "2/3", 0.7315], ["P", "1c", "2/3", "1/3", 0.2603]]}}, "values": {"formation_energy_eV_per_atom": -0.775, "energy_above_hull_meV_per_atom": 3, "cohesive_energy_eV_per_atom": 3.07, "band_gap_eV": 0.91, "gap_is_direct": true, "least_direct_gap_eV": 0.91, "density_g_per_cm3": 5.91, "volume_Å3_per_atom": 26.28, "magnetic_order": "none", "dimensions_of_bonding": 3, "is_polar": true, "nearest_neighbours_Å": {"Cd–P": 2.69, "Cd–As": 2.71, "Ba–P": 3.26}, "neighbours": {"Ba": "3 P at 3.26 Å and 3 As at 3.29 Å [BaP₃As₃ octahedron, angles 85 to 94°]", "Cd1": "3 P at 2.69 Å, 1 As at 2.82 Å and 3 Cd at 3.25 Å [CdP₃As tetrahedron]", "Cd2": "3 As at 2.71 Å, 1 P at 2.74 Å and 3 Cd at 3.25 Å [CdAs₃P tetrahedron]", "As": "4 Cd (3 at 2.71 and 1 at 2.82 Å) and 3 Ba at 3.29 Å", "P": "4 Cd (3 at 2.69 and 1 at 2.74 Å) and 3 Ba at 3.26 Å"}, "shortest_distances_of_other_pairs_Å": {"Ba–Cd": 3.77}, "lowest_mixture_of_other_formulas": [{"formula": "BaCd2As2", "space_group": "P-3m1", "share_of_atoms": 0.5, "formation_energy_eV_per_atom": -0.803, "structure_is_from": "the Materials Project"}, {"formula": "BaCd2P2", "space_group": "P-3m1", "share_of_atoms": 0.5, "formation_energy_eV_per_atom": -0.755, "structure_is_from": "the Materials Project"}], "energy_above_that_mixture_meV_per_atom": 3}, "notes_on_the_results": {"notes": ["Through its 3 As and 3 P, Ba shares edges with 6 Ba and 6 Cd, and corners with 12 Cd. Through its 1 As and 3 P, Cd1 shares edges with 3 Ba and 3 Cd, and corners with 6 Ba and 6 Cd (Cd–P–Cd 112°). Through its 3 As and 1 P, Cd2 shares edges with 3 Ba and 3 Cd, and corners with 6 Ba and 6 Cd (Cd–As–Cd 111°).", "No moments survive from a start with parallel spins.", "The band gap is direct, at Γ. The conduction bands are as low at A, to within 0.01 eV.", "At its size, the gap in r²SCAN+rVV10 is typically 20 to 40% too narrow, by our tests, and can be under half the real one."], "on_the_method": {"known_error": "On compounds with a large volume per atom in our tests, it missed measured formation enthalpies by 0.06 eV per atom and volumes by 1.7% on average. Its competing phases and elements may have used any of our builds. Put on one zero, their energies agreed within 0.13 meV per atom in nine of ten, but about one magnetic run in fifty ended in another state."}}, "run_times": {"relaxation_and_ground_state": ["The learned potential PET-MAD, first guess at the structure, which DFT may not use (5 atoms): 13 s on 4 vCPUs (AMD EPYC).", "r²SCAN+rVV10 single point, 3 runs (5 atoms): from 9 s (75 k-points, spin-polarised) to 20 s (576 k-points) on 4 vCPUs (Intel Xeon), summing to 43 s.", "r²SCAN+rVV10 relaxation (5 atoms, 196 k-points, 5 steps): 17 s on 4 vCPUs (Intel Xeon).", "r²SCAN+rVV10 single point with band energies, 2 runs (5 atoms, 196 k-points): 12 s (bands at 13 k-points) and 28 s (bands at 131 k-points) on 4 vCPUs (Intel Xeon).", "Together these used 7.5 vCPU-minutes."]}}